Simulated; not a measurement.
{"formula": "Ba3BPS7", "space_group": "Pnma", "property": "infrared spectrum", "method": {"name": "r²SCAN+rVV10, from the harmonic vibrations at Γ and the Born charges, with the response to a field in r²SCAN", "program": "dft", "known_error": "In our tests of r²SCAN on 200 measured infrared and Raman lines of 41 crystals, half of the frequencies were within 1.6% and nine in ten within 7%, soft ones worst, but no intensity was compared with a measurement."}, "notes": ["By symmetry, the optical modes are 22Ag + 14B1g + 22B2g + 14B3g, seen in Raman spectra alone; 21B1u + 13B2u + 21B3u, seen in infrared spectra alone; and 14Au, seen in neither.", "Only a few kinds of bond are examined in naming a mode's motion, so it may also stretch others.", "The lines are at their harmonic, transverse frequencies. Stability away from Γ wasn't calculated. Intensities are areas, averaged over directions and for a mole of the formula as it's written. A relative one has the largest as 100, and is null where symmetry forbids the line. Brackets give the direction of the field that is absorbed. Only the main shares of the kinetic energy are given.", "The remaining notes are on the crystal's structure and ground state.", "The gap in r²SCAN+rVV10 is typically 20 to 30% too narrow, by our tests."], "values": {"infrared_active_lines": 55, "strongest_line_cm-1": 851, "its_intensity_km_per_mol": 878, "total_intensity_km_per_mol": 4312, "highest_polar_longitudinal_frequency_cm-1": 870, "lines": [{"frequency_cm-1": 26, "symmetry": "B1u (∥ c)", "relative_intensity": 0, "raman_active": false, "kinetic_energy": "Ba 58%, S 37%"}, {"frequency_cm-1": 30, "symmetry": "B1g", "relative_intensity": null, "raman_active": true, "kinetic_energy": "Ba 54%, S 40%"}, {"frequency_cm-1": 34, "symmetry": "Au", "relative_intensity": null, "raman_active": false, "kinetic_energy": "Ba 62%, S 32%"}, {"frequency_cm-1": 39, "symmetry": "Ag", "relative_intensity": null, "raman_active": true, "kinetic_energy": "Ba 77%, S 20%"}, {"frequency_cm-1": 48, "symmetry": "Au", "relative_intensity": null, "raman_active": false, "kinetic_energy": "Ba 87%"}, {"frequency_cm-1": 49, "symmetry": "B3g", "relative_intensity": null, "raman_active": true, "kinetic_energy": "Ba 93%"}, {"frequency_cm-1": 51, "symmetry": "B2u (∥ b)", "relative_intensity": 0, "raman_active": false, "kinetic_energy": "Ba 85%"}, {"frequency_cm-1": 55, "symmetry": "B3u (∥ a)", "relative_intensity": 0, "raman_active": false, "kinetic_energy": "Ba 79%, S 18%"}, {"frequency_cm-1": 55, "symmetry": "B2g", "relative_intensity": null, "raman_active": true, "kinetic_energy": "Ba 72%, S 27%"}, {"frequency_cm-1": 55, "symmetry": "Au", "relative_intensity": null, "raman_active": false, "kinetic_energy": "Ba 86%"}, {"frequency_cm-1": 56, "symmetry": "B1g", "relative_intensity": null, "raman_active": true, "kinetic_energy": "S 53%, Ba 45%"}, {"frequency_cm-1": 56, "symmetry": "B3g", "relative_intensity": null, "raman_active": true, "kinetic_energy": "Ba 62%, S 34%"}, {"frequency_cm-1": 58, "symmetry": "B2u (∥ b)", "relative_intensity": 12, "raman_active": false, "kinetic_energy": "Ba 52%, S 45%"}, {"frequency_cm-1": 59, "symmetry": "B3u (∥ a)", "relative_intensity": 0, "raman_active": false, "kinetic_energy": "Ba 83%, S 15%"}, {"frequency_cm-1": 60, "symmetry": "Ag", "relative_intensity": null, "raman_active": true, "kinetic_energy": "Ba 90%"}, {"frequency_cm-1": 62, "symmetry": "B1g", "relative_intensity": null, "raman_active": true, "kinetic_energy": "Ba 90%"}, {"frequency_cm-1": 64, "symmetry": "B1u (∥ c)", "relative_intensity": 0, "raman_active": false, "kinetic_energy": "Ba 83%, S 16%"}, {"frequency_cm-1": 66, "symmetry": "B2u (∥ b)", "relative_intensity": 4, "raman_active": false, "kinetic_energy": "S 51%, Ba 46%"}, {"frequency_cm-1": 66, "symmetry": "Au", "relative_intensity": null, "raman_active": false, "kinetic_energy": "S 82%"}, {"frequency_cm-1": 66, "symmetry": "B3g", "relative_intensity": null, "raman_active": true, "kinetic_energy": "Ba 71%, S 26%"}, {"frequency_cm-1": 67, "symmetry": "B2g", "relative_intensity": null, "raman_active": true, "kinetic_energy": "Ba 74%, S 23%"}, {"frequency_cm-1": 68, "symmetry": "B3u (∥ a)", "relative_intensity": 0, "raman_active": false, "kinetic_energy": "Ba 85%"}, {"frequency_cm-1": 68, "symmetry": "B2g", "relative_intensity": null, "raman_active": true, "kinetic_energy": "Ba 83%"}, {"frequency_cm-1": 70, "symmetry": "Ag", "relative_intensity": null, "raman_active": true, "kinetic_energy": "Ba 89%"}, {"frequency_cm-1": 72, "symmetry": "B3g", "relative_intensity": null, "raman_active": true, "kinetic_energy": "S 60%, Ba 36%"}, {"frequency_cm-1": 73, "symmetry": "B2g", "relative_intensity": null, "raman_active": true, "kinetic_energy": "Ba 85%"}, {"frequency_cm-1": 75, "symmetry": "B1g", "relative_intensity": null, "raman_active": true, "kinetic_energy": "Ba 70%, S 27%"}, {"frequency_cm-1": 77, "symmetry": "Ag", "relative_intensity": null, "raman_active": true, "kinetic_energy": "Ba 80%, S 19%"}, {"frequency_cm-1": 78, "symmetry": "B1u (∥ c)", "relative_intensity": 0, "raman_active": false, "kinetic_energy": "Ba 95%"}, {"frequency_cm-1": 85, "symmetry": "B3u (∥ a)", "relative_intensity": 0, "raman_active": false, "kinetic_energy": "Ba 82%, S 16%"}, {"frequency_cm-1": 86, "symmetry": "Ag", "relative_intensity": null, "raman_active": true, "kinetic_energy": "Ba 76%, S 19%"}, {"frequency_cm-1": 89, "symmetry": "B2g", "relative_intensity": null, "raman_active": true, "kinetic_energy": "Ba 78%, S 18%"}, {"frequency_cm-1": 94, "symmetry": "Ag", "relative_intensity": null, "raman_active": true, "kinetic_energy": "S 69%, Ba 22%"}, {"frequency_cm-1": 95, "symmetry": "B2g", "relative_intensity": null, "raman_active": true, "kinetic_energy": "S 61%, Ba 32%"}, {"frequency_cm-1": 96, "symmetry": "B1u (∥ c)", "relative_intensity": 7, "raman_active": false, "kinetic_energy": "S 56%, Ba 31%", "motion": "shifts PS₄ groups"}, {"frequency_cm-1": 96, "symmetry": "B1g", "relative_intensity": null, "raman_active": true, "kinetic_energy": "S 82%", "motion": "shifts PS₄ groups"}, {"frequency_cm-1": 97, "symmetry": "B3g", "relative_intensity": null, "raman_active": true, "kinetic_energy": "S 76%", "motion": "shifts PS₄ groups"}, {"frequency_cm-1": 99, "symmetry": "B3u (∥ a)", "relative_intensity": 15, "raman_active": false, "kinetic_energy": "S 55%, Ba 34%"}, {"frequency_cm-1": 101, "symmetry": "Au", "relative_intensity": null, "raman_active": false, "kinetic_energy": "S 68%, Ba 18%"}, {"frequency_cm-1": 101, "symmetry": "B1u (∥ c)", "relative_intensity": 0, "raman_active": false, "kinetic_energy": "Ba 74%, S 25%"}, {"frequency_cm-1": 102, "symmetry": "Ag", "relative_intensity": null, "raman_active": true, "kinetic_energy": "Ba 87%"}, {"frequency_cm-1": 103, "symmetry": "B2u (∥ b)", "relative_intensity": 5, "raman_active": false, "kinetic_energy": "S 66%, Ba 20%"}, {"frequency_cm-1": 103, "symmetry": "B3u (∥ a)", "relative_intensity": 0, "raman_active": false, "kinetic_energy": "Ba 53%, S 40%"}, {"frequency_cm-1": 107, "symmetry": "B2g", "relative_intensity": null, "raman_active": true, "kinetic_energy": "Ba 81%, S 16%"}, {"frequency_cm-1": 109, "symmetry": "B3g", "relative_intensity": null, "raman_active": true, "kinetic_energy": "S 95%"}, {"frequency_cm-1": 111, "symmetry": "B2u (∥ b)", "relative_intensity": 3, "raman_active": false, "kinetic_energy": "S 95%"}, {"frequency_cm-1": 113, "symmetry": "B1g", "relative_intensity": null, "raman_active": true, "kinetic_energy": "S 85%"}, {"frequency_cm-1": 115, "symmetry": "Au", "relative_intensity": null, "raman_active": false, "kinetic_energy": "S 91%"}, {"frequency_cm-1": 115, "symmetry": "B1u (∥ c)", "relative_intensity": 5, "raman_active": false, "kinetic_energy": "Ba 86%"}, {"frequency_cm-1": 117, "symmetry": "B1u (∥ c)", "relative_intensity": 6, "raman_active": false, "kinetic_energy": "S 61%, Ba 33%"}, {"frequency_cm-1": 120, "symmetry": "B2u (∥ b)", "relative_intensity": 8, "raman_active": false, "kinetic_energy": "S 88%"}, {"frequency_cm-1": 120, "symmetry": "Au", "relative_intensity": null, "raman_active": false, "kinetic_energy": "S 91%"}, {"frequency_cm-1": 120, "symmetry": "B1g", "relative_intensity": null, "raman_active": true, "kinetic_energy": "S 87%"}, {"frequency_cm-1": 122, "symmetry": "B3u (∥ a)", "relative_intensity": 3, "raman_active": false, "kinetic_energy": "S 53%, Ba 42%"}, {"frequency_cm-1": 123, "symmetry": "B3g", "relative_intensity": null, "raman_active": true, "kinetic_energy": "S 84%"}, {"frequency_cm-1": 124, "symmetry": "B1u (∥ c)", "relative_intensity": 7, "raman_active": false, "kinetic_energy": "S 62%, Ba 36%"}, {"frequency_cm-1": 124, "symmetry": "Ag", "relative_intensity": null, "raman_active": true, "kinetic_energy": "S 74%, Ba 16%", "motion": "shifts BS₃ groups"}, {"frequency_cm-1": 127, "symmetry": "B2g", "relative_intensity": null, "raman_active": true, "kinetic_energy": "S 76%, Ba 21%", "motion": "turns BS₃ groups"}, {"frequency_cm-1": 127, "symmetry": "B3u (∥ a)", "relative_intensity": 10, "raman_active": false, "kinetic_energy": "S 68%, Ba 28%"}, {"frequency_cm-1": 129, "symmetry": "Au", "relative_intensity": null, "raman_active": false, "kinetic_energy": "S 87%", "motion": "turns PS₄ groups"}, {"frequency_cm-1": 129, "symmetry": "B2u (∥ b)", "relative_intensity": 3, "raman_active": false, "kinetic_energy": "S 84%", "motion": "turns PS₄ groups"}, {"frequency_cm-1": 133, "symmetry": "B3g", "relative_intensity": null, "raman_active": true, "kinetic_energy": "S 95%", "motion": "turns PS₄ groups"}, {"frequency_cm-1": 133, "symmetry": "B1g", "relative_intensity": null, "raman_active": true, "kinetic_energy": "S 94%", "motion": "turns PS₄ groups"}, {"frequency_cm-1": 137, "symmetry": "Ag", "relative_intensity": null, "raman_active": true, "kinetic_energy": "S 69%, Ba 16%"}, {"frequency_cm-1": 139, "symmetry": "B2g", "relative_intensity": null, "raman_active": true, "kinetic_energy": "S 66%, Ba 18%, P 16%", "motion": "shifts PS₄ groups"}, {"frequency_cm-1": 140, "symmetry": "B1u (∥ c)", "relative_intensity": 7, "raman_active": false, "kinetic_energy": "S 82%", "motion": "shifts BS₃ groups"}, {"frequency_cm-1": 141, "symmetry": "Ag", "relative_intensity": null, "raman_active": true, "kinetic_energy": "S 78%, Ba 15%"}, {"frequency_cm-1": 145, "symmetry": "B2g", "relative_intensity": null, "raman_active": true, "kinetic_energy": "S 75%, Ba 20%"}, {"frequency_cm-1": 146, "symmetry": "B3u (∥ a)", "relative_intensity": 14, "raman_active": false, "kinetic_energy": "S 79%", "motion": "shifts BS₃ groups"}, {"frequency_cm-1": 148, "symmetry": "Ag", "relative_intensity": null, "raman_active": true, "kinetic_energy": "S 81%"}, {"frequency_cm-1": 149, "symmetry": "B3u (∥ a)", "relative_intensity": 0, "raman_active": false, "kinetic_energy": "S 85%", "motion": "turns BS₃ groups"}, {"frequency_cm-1": 152, "symmetry": "B1u (∥ c)", "relative_intensity": 9, "raman_active": false, "kinetic_energy": "S 74%"}, {"frequency_cm-1": 155, "symmetry": "Au", "relative_intensity": null, "raman_active": false, "kinetic_energy": "S 91%", "motion": "turns BS₃ groups"}, {"frequency_cm-1": 155, "symmetry": "B3g", "relative_intensity": null, "raman_active": true, "kinetic_energy": "S 91%", "motion": "turns BS₃ groups"}, {"frequency_cm-1": 156, "symmetry": "B2g", "relative_intensity": null, "raman_active": true, "kinetic_energy": "S 81%"}, {"frequency_cm-1": 159, "symmetry": "B2u (∥ b)", "relative_intensity": 6, "raman_active": false, "kinetic_energy": "S 89%", "motion": "turns BS₃ groups"}, {"frequency_cm-1": 160, "symmetry": "B1g", "relative_intensity": null, "raman_active": true, "kinetic_energy": "S 89%", "motion": "turns BS₃ groups"}, {"frequency_cm-1": 161, "symmetry": "Ag", "relative_intensity": null, "raman_active": true, "kinetic_energy": "S 78%"}, {"frequency_cm-1": 167, "symmetry": "B3u (∥ a)", "relative_intensity": 3, "raman_active": false, "kinetic_energy": "S 60%, Ba 26%"}, {"frequency_cm-1": 169, "symmetry": "B1u (∥ c)", "relative_intensity": 6, "raman_active": false, "kinetic_energy": "S 75%", "motion": "shifts BS₃ groups"}, {"frequency_cm-1": 179, "symmetry": "B2g", "relative_intensity": null, "raman_active": true, "kinetic_energy": "S 68%, Ba 19%", "motion": "shifts BS₃ groups"}, {"frequency_cm-1": 201, "symmetry": "Au", "relative_intensity": null, "raman_active": false, "kinetic_energy": "S 99%", "motion": "bends PS₄ groups"}, {"frequency_cm-1": 202, "symmetry": "B2u (∥ b)", "relative_intensity": 0, "raman_active": false, "kinetic_energy": "S 99%", "motion": "bends PS₄ groups"}, {"frequency_cm-1": 214, "symmetry": "B1g", "relative_intensity": null, "raman_active": true, "kinetic_energy": "S 98%", "motion": "bends PS₄ groups"}, {"frequency_cm-1": 214, "symmetry": "B3g", "relative_intensity": null, "raman_active": true, "kinetic_energy": "S 98%", "motion": "bends PS₄ groups"}, {"frequency_cm-1": 218, "symmetry": "Ag", "relative_intensity": null, "raman_active": true, "kinetic_energy": "S 94%", "motion": "bends PS₄ groups"}, {"frequency_cm-1": 221, "symmetry": "B2g", "relative_intensity": null, "raman_active": true, "kinetic_energy": "S 91%", "motion": "bends PS₄ groups"}, {"frequency_cm-1": 222, "symmetry": "B3u (∥ a)", "relative_intensity": 0, "raman_active": false, "kinetic_energy": "S 95%", "motion": "bends PS₄ groups"}, {"frequency_cm-1": 223, "symmetry": "B1u (∥ c)", "relative_intensity": 2, "raman_active": false, "kinetic_energy": "S 95%", "motion": "bends PS₄ groups"}, {"frequency_cm-1": 253, "symmetry": "Au", "relative_intensity": null, "raman_active": false, "kinetic_energy": "S 95%", "motion": "bends BS₃ groups"}, {"frequency_cm-1": 253, "symmetry": "B3g", "relative_intensity": null, "raman_active": true, "kinetic_energy": "S 95%", "motion": "bends BS₃ groups"}, {"frequency_cm-1": 253, "symmetry": "B2u (∥ b)", "relative_intensity": 2, "raman_active": false, "kinetic_energy": "S 95%", "motion": "bends BS₃ groups"}, {"frequency_cm-1": 253, "symmetry": "B1g", "relative_intensity": null, "raman_active": true, "kinetic_energy": "S 95%", "motion": "bends BS₃ groups"}, {"frequency_cm-1": 266, "symmetry": "Au", "relative_intensity": null, "raman_active": false, "kinetic_energy": "S 86%", "motion": "bends PS₄ groups"}, {"frequency_cm-1": 266, "symmetry": "B2u (∥ b)", "relative_intensity": 6, "raman_active": false, "kinetic_energy": "S 86%", "motion": "bends PS₄ groups"}, {"frequency_cm-1": 266, "symmetry": "Ag", "relative_intensity": null, "raman_active": true, "kinetic_energy": "S 87%", "motion": "bends PS₄ groups"}, {"frequency_cm-1": 267, "symmetry": "B2g", "relative_intensity": null, "raman_active": true, "kinetic_energy": "S 87%", "motion": "bends PS₄ groups"}, {"frequency_cm-1": 267, "symmetry": "B3g", "relative_intensity": null, "raman_active": true, "kinetic_energy": "S 87%", "motion": "bends PS₄ groups"}, {"frequency_cm-1": 267, "symmetry": "B1g", "relative_intensity": null, "raman_active": true, "kinetic_energy": "S 87%", "motion": "bends PS₄ groups"}, {"frequency_cm-1": 271, "symmetry": "B1u (∥ c)", "relative_intensity": 3, "raman_active": false, "kinetic_energy": "S 85%, P 15%", "motion": "bends PS₄ groups"}, {"frequency_cm-1": 273, "symmetry": "B3u (∥ a)", "relative_intensity": 3, "raman_active": false, "kinetic_energy": "S 85%", "motion": "bends PS₄ groups"}, {"frequency_cm-1": 290, "symmetry": "B1u (∥ c)", "relative_intensity": 5, "raman_active": false, "kinetic_energy": "S 88%", "motion": "bends PS₄ groups"}, {"frequency_cm-1": 292, "symmetry": "B3u (∥ a)", "relative_intensity": 0, "raman_active": false, "kinetic_energy": "S 90%", "motion": "bends PS₄ groups"}, {"frequency_cm-1": 294, "symmetry": "Ag", "relative_intensity": null, "raman_active": true, "kinetic_energy": "S 88%", "motion": "bends PS₄ groups"}, {"frequency_cm-1": 294, "symmetry": "B2g", "relative_intensity": null, "raman_active": true, "kinetic_energy": "S 89%", "motion": "bends PS₄ groups"}, {"frequency_cm-1": 308, "symmetry": "B1u (∥ c)", "relative_intensity": 0, "raman_active": false, "kinetic_energy": "S 95%", "motion": "bends BS₃ groups"}, {"frequency_cm-1": 308, "symmetry": "B2g", "relative_intensity": null, "raman_active": true, "kinetic_energy": "S 95%", "motion": "bends BS₃ groups"}, {"frequency_cm-1": 310, "symmetry": "Ag", "relative_intensity": null, "raman_active": true, "kinetic_energy": "S 95%", "motion": "bends BS₃ groups"}, {"frequency_cm-1": 311, "symmetry": "B3u (∥ a)", "relative_intensity": 0, "raman_active": false, "kinetic_energy": "S 94%", "motion": "bends BS₃ groups"}, {"frequency_cm-1": 429, "symmetry": "B1u (∥ c)", "relative_intensity": 1, "raman_active": false, "kinetic_energy": "S 100%", "motion": "stretches P–S symmetrically"}, {"frequency_cm-1": 429, "symmetry": "B3u (∥ a)", "relative_intensity": 0, "raman_active": false, "kinetic_energy": "S 100%", "motion": "stretches P–S symmetrically"}, {"frequency_cm-1": 430, "symmetry": "B2g", "relative_intensity": null, "raman_active": true, "kinetic_energy": "S 100%", "motion": "stretches P–S symmetrically"}, {"frequency_cm-1": 430, "symmetry": "Ag", "relative_intensity": null, "raman_active": true, "kinetic_energy": "S 100%", "motion": "stretches P–S symmetrically"}, {"frequency_cm-1": 454, "symmetry": "Ag", "relative_intensity": null, "raman_active": true, "kinetic_energy": "S 64%, B 36%"}, {"frequency_cm-1": 454, "symmetry": "B3u (∥ a)", "relative_intensity": 0, "raman_active": false, "kinetic_energy": "S 64%, B 35%"}, {"frequency_cm-1": 455, "symmetry": "B1u (∥ c)", "relative_intensity": 1, "raman_active": false, "kinetic_energy": "S 70%, B 30%", "motion": "stretches B–S symmetrically"}, {"frequency_cm-1": 455, "symmetry": "B2g", "relative_intensity": null, "raman_active": true, "kinetic_energy": "S 68%, B 32%"}, {"frequency_cm-1": 468, "symmetry": "Ag", "relative_intensity": null, "raman_active": true, "kinetic_energy": "B 54%, S 46%"}, {"frequency_cm-1": 468, "symmetry": "B3u (∥ a)", "relative_intensity": 0, "raman_active": false, "kinetic_energy": "B 54%, S 45%"}, {"frequency_cm-1": 470, "symmetry": "B1u (∥ c)", "relative_intensity": 1, "raman_active": false, "kinetic_energy": "B 59%, S 41%", "motion": "bends BS₃ groups"}, {"frequency_cm-1": 470, "symmetry": "B2g", "relative_intensity": null, "raman_active": true, "kinetic_energy": "B 57%, S 43%"}, {"frequency_cm-1": 550, "symmetry": "Ag", "relative_intensity": null, "raman_active": true, "kinetic_energy": "P 61%, S 39%", "motion": "stretches P–S antisymmetrically"}, {"frequency_cm-1": 550, "symmetry": "B2g", "relative_intensity": null, "raman_active": true, "kinetic_energy": "P 61%, S 39%", "motion": "stretches P–S antisymmetrically"}, {"frequency_cm-1": 560, "symmetry": "B3u (∥ a)", "relative_intensity": 41, "raman_active": false, "kinetic_energy": "P 62%, S 37%", "motion": "stretches P–S antisymmetrically"}, {"frequency_cm-1": 561, "symmetry": "B2u (∥ b)", "relative_intensity": 45, "raman_active": false, "kinetic_energy": "P 62%, S 38%", "motion": "stretches P–S antisymmetrically"}, {"frequency_cm-1": 561, "symmetry": "Au", "relative_intensity": null, "raman_active": false, "kinetic_energy": "P 62%, S 38%", "motion": "stretches P–S antisymmetrically"}, {"frequency_cm-1": 561, "symmetry": "B1u (∥ c)", "relative_intensity": 2, "raman_active": false, "kinetic_energy": "P 62%, S 38%", "motion": "stretches P–S antisymmetrically"}, {"frequency_cm-1": 564, "symmetry": "B1g", "relative_intensity": null, "raman_active": true, "kinetic_energy": "P 62%, S 38%", "motion": "stretches P–S antisymmetrically"}, {"frequency_cm-1": 564, "symmetry": "B3g", "relative_intensity": null, "raman_active": true, "kinetic_energy": "P 62%, S 38%", "motion": "stretches P–S antisymmetrically"}, {"frequency_cm-1": 574, "symmetry": "B1u (∥ c)", "relative_intensity": 55, "raman_active": false, "kinetic_energy": "P 64%, S 36%", "motion": "stretches P–S antisymmetrically"}, {"frequency_cm-1": 576, "symmetry": "Ag", "relative_intensity": null, "raman_active": true, "kinetic_energy": "P 64%, S 36%", "motion": "stretches P–S antisymmetrically"}, {"frequency_cm-1": 576, "symmetry": "B2g", "relative_intensity": null, "raman_active": true, "kinetic_energy": "P 64%, S 36%", "motion": "stretches P–S antisymmetrically"}, {"frequency_cm-1": 589, "symmetry": "B3u (∥ a)", "relative_intensity": 3, "raman_active": false, "kinetic_energy": "P 63%, S 37%", "motion": "stretches P–S antisymmetrically"}, {"frequency_cm-1": 831, "symmetry": "Ag", "relative_intensity": null, "raman_active": true, "kinetic_energy": "B 84%, S 16%", "motion": "stretches B–S antisymmetrically"}, {"frequency_cm-1": 831, "symmetry": "B3u (∥ a)", "relative_intensity": 7, "raman_active": false, "kinetic_energy": "B 84%, S 16%", "motion": "stretches B–S antisymmetrically"}, {"frequency_cm-1": 835, "symmetry": "B1g", "relative_intensity": null, "raman_active": true, "kinetic_energy": "B 84%, S 16%", "motion": "stretches B–S antisymmetrically"}, {"frequency_cm-1": 836, "symmetry": "B3g", "relative_intensity": null, "raman_active": true, "kinetic_energy": "B 84%, S 16%", "motion": "stretches B–S antisymmetrically"}, {"frequency_cm-1": 836, "symmetry": "B2u (∥ b)", "relative_intensity": 78, "raman_active": false, "kinetic_energy": "B 84%, S 16%", "motion": "stretches B–S antisymmetrically"}, {"frequency_cm-1": 836, "symmetry": "Au", "relative_intensity": null, "raman_active": false, "kinetic_energy": "B 84%, S 16%", "motion": "stretches B–S antisymmetrically"}, {"frequency_cm-1": 851, "symmetry": "B1u (∥ c)", "relative_intensity": 100, "raman_active": false, "kinetic_energy": "B 84%, S 16%", "motion": "stretches B–S antisymmetrically"}, {"frequency_cm-1": 870, "symmetry": "B2g", "relative_intensity": null, "raman_active": true, "kinetic_energy": "B 83%, S 17%", "motion": "stretches B–S antisymmetrically"}]}, "structure": {"cell": {"a": 8.809, "b": 6.583, "c": 21.145}, "sites": [["Ba", "4c", 0.0054, 0.25, 0.1016], ["Ba", "4c", 0.4125, 0.25, 0.7753], ["Ba", "4c", 0.4891, 0.25, 0.076], ["B", "4c", 0.2599, 0.25, 0.2259], ["P", "4c", 0.2401, 0.25, 0.9433], ["S", "4c", 0.0939, 0.25, 0.8685], ["S", "4c", 0.2067, 0.25, 0.3094], ["S", "4c", 0.4655, 0.25, 0.9189], ["S", "8d", 0.213, 0.5023, 0.998], ["S", "8d", 0.2215, 0.5152, 0.6814]], "relaxed_in": "r²SCAN+rVV10", "starting_structure": "a measured one from the Crystallography Open Database"}, "ground_state": {"method": "r²SCAN+rVV10", "program": "dft", "energy_above_hull_meV_per_atom": 0, "magnetic_order": "none"}, "notes_on_the_results": {"notes": ["The Born charges, as means over directions and each element's atoms, are 2.71 for Ba, 1.48 for B, 2.54 for P and −1.74 for S. A line's dipole needn't follow from the mean Born charges, since their principal values run from −0.47 to 2.73 for B and from −3.12 to −1.10 for S."]}, "run_times": {"this_property": ["r²SCAN+rVV10 finite-difference Γ-point phonons with their ground state (48 atoms, 12 k-points): 9.9 min on 16 vCPUs (AMD EPYC).", "r²SCAN DFPT permittivity and Born charges with their ground state (48 atoms, 12 k-points, further k-points of its own for the field's response): 2.6 min on 16 vCPUs (AMD EPYC).", "Together these used 3.3 vCPU-hours."]}}